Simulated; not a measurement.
{"formula": "Ba4Cu2Sc2O9", "space_group": "Fmmm", "property": "relaxed structure and formation energy", "method": {"name": "r²SCAN+U (U = 3 eV on Cu)", "program": "dft", "known_error": "On oxides, oxysalts and halides of mono- and divalent Cu in our tests, each left out of the fit of its elements' energies, it missed measured formation enthalpies by 0.02 eV per atom on average. Its competing phases and elements may have used any of our builds. Put on one zero, their energies agreed within 0.13 meV per atom in nine of ten, but about one magnetic run in fifty ended in another state."}, "notes": ["A learned potential took the relaxation's first steps, and DFT finished it. No distortion of lower symmetry was looked for, except any that an order of spins or orbitals brings, so the crystal may be unstable against one.", "The hull is built from a list of measured and predicted phases of these elements, in the same method. Most of those were relaxed by a learned potential and then loosely by DFT, which in a few left the potential's cell as it was.", "The energies of the metals with a U, and of O₂, F₂ and Cl₂, each have a shift that is fitted to measured formation enthalpies.", "A label such as O1 counts that element's sites, in the structure's order.", "The formation energy is relative to bcc Ba, Cu's fitted energy, hcp Sc (ferromagnetic in r²SCAN, unlike the real metal; the moments lower that metal by about 40 meV per Sc atom) and O₂'s fitted energy.", "Our list of phases has no other structure of this formula, so none was compared.", "The relaxed crystal is itself among the listed phases, one from the Materials Project.", "Its gap is called direct or indirect in the zone of the magnetic cell, which is twice as large as the crystal's primitive cell and folds its bands.", "In our tests on ten oxides and oxychlorides of divalent Cu, the gap in r²SCAN with a U missed measured ones by 0.4 eV on average, and was from 1.0 too narrow to 0.4 too wide.", "r²SCAN+U can choose the wrong magnetic order, or give one to a crystal that really has none."], "caution": "Some of these results are doubtful; see the notes after them.", "structure": {"cell": {"a": 8.241, "b": 8.356, "c": 15.863}, "sites": [["Ba", "16n", 0.2465, 0, 0.1326], ["Cu", "8h", 0, 0.2268, 0], ["Sc", "8c", 0, 0.25, 0.25], ["O", "4a", 0, 0, 0], ["O", "8f", 0.25, 0.25, 0.25], ["O", "8i", 0, 0, 0.2426], ["O", "16m", 0, 0.2269, 0.3881]], "relaxed_in": "r²SCAN+U (U = 3 eV on Cu)", "before_relaxation": {"source": "a calculated one from the Materials Project", "space_group": "Fmmm", "cell": {"a": 8.286, "b": 8.355, "c": 15.905}, "sites": [["Ba", "16n", 0.2463, 0, 0.1319], ["Cu", "8h", 0, 0.2275, 0], ["Sc", "8c", 0, 0.25, 0.25], ["O", "4a", 0, 0, 0], ["O", "8f", 0.25, 0.25, 0.25], ["O", "8i", 0, 0, 0.2441], ["O", "16m", 0, 0.2312, 0.3886]]}}, "values": {"formation_energy_eV_per_atom": -2.762, "energy_above_hull_meV_per_atom": 6, "band_gap_eV": 1.07, "gap_is_direct": false, "least_direct_gap_eV": 1.11, "density_g_per_cm3": 5.54, "volume_Å3_per_atom": 16.06, "magnetic_order": "antiferromagnetic", "kind_of_order_is_decided_in_this_method": true, "net_moment_μB_per_formula_unit": 0.0, "dimensions_of_bonding": 3, "is_polar": false, "nearest_neighbours_Å": {"Cu–O": 1.82, "Sc–O": 2.06, "Ba–O": 2.68}, "neighbours": {"Ba": "9 O at 2.68 to 3.07 Å", "Cu": "3 O (2 at 1.82 and 1 at 1.90 Å) [CuO₃, flat, with angles of 102 and 155°]", "Sc": "6 O (2 at 2.06, 2 at 2.09 and 2 at 2.20 Å) [ScO₆ octahedron]", "O1": "2 Cu at 1.90 Å (180° apart) and 4 Ba at 2.92 Å", "O2 and O3": "2 Sc at 2.06 to 2.09 Å (174 to 180° apart) and 4 Ba at 2.68 to 2.88 Å", "O4": "1 Cu at 1.82 Å, 1 Sc at 2.20 Å (Cu–O–Sc 163°) and 4 Ba (2 at 2.84 and 2 at 3.07 Å)"}, "shortest_distances_of_other_pairs_Å": {"Ba–Sc": 3.46, "Ba–Cu": 3.48, "Ba–Ba": 3.72, "Cu–Cu": 3.79, "Cu–Sc": 3.97}, "lowest_mixture_of_other_formulas": [{"formula": "Ba3Sc4O9", "space_group": "R-3", "share_of_atoms": 0.471, "formation_energy_eV_per_atom": -3.605, "structure_is_by_analogy": true}, {"formula": "BaCuO2", "space_group": "Cmcm", "share_of_atoms": 0.353, "formation_energy_eV_per_atom": -1.914, "structure_is_from": "the Materials Project"}, {"formula": "Ba2CuO3", "space_group": "Immm", "share_of_atoms": 0.176, "formation_energy_eV_per_atom": -2.245, "structure_is_from": "the Materials Project"}], "energy_above_that_mixture_meV_per_atom": 6}, "notes_on_the_results": {"notes": ["Through its 9 O, Ba shares faces with 5 Ba and 4 Sc, edges with 2 Cu, and corners with 10 Ba and 2 Cu. Through its 3 O, Cu shares edges with 4 Ba, and corners with 4 Ba, 1 Cu (Cu–O–Cu 180°) and 2 Sc. Through its 6 O, Sc shares faces with 8 Ba, and corners with 2 Cu and 4 Sc (Sc–O–Sc 174 to 180°).", "Occupations of the d shells' natural orbitals, out of 1 for each spin, with U = 3 eV on Cu: Cu, majority 1.00 × 2, 0.99, 0.98, 0.93 and minority 1.00 × 2, 0.99, 0.97, 0.52.", "The electrons with a U may settle in several states, and this is the lowest that a search found in this cell."]}, "run_times": {"relaxation_and_ground_state": ["r²SCAN+U single point, 9 runs (17 atoms): from 11 s (45 k-points, light settings) to 28 s (32 k-points, spin-polarised) on 4 vCPUs (AMD EPYC), summing to 3.3 min.", "r²SCAN+U single point, 13 runs (spin-polarised): from 12 s (34 atoms, 12 k-points, light settings) to 97 s (34 atoms, 100 k-points) on 16 vCPUs (AMD EPYC), summing to 5.3 min.", "r²SCAN+U search for the lowest filling of the orbitals, 2 runs (spin-polarised, light settings): 48 s (34 atoms, 6 k-points) and 3.5 min (17 atoms, 9 k-points) on 4 vCPUs (AMD EPYC).", "r²SCAN+U relaxation, 2 runs (spin-polarised): 21 s (17 atoms, 75 k-points, 6 steps) and 41 s (34 atoms, 24 k-points, 5 steps) on 16 vCPUs (AMD EPYC).", "r²SCAN+U single point with band energies, 2 runs (34 atoms, 100 k-points, spin-polarised): 88 s (bands at 38 k-points) and 2.3 min (bands at 110 k-points) on 16 vCPUs (AMD EPYC).", "Together these used 3.2 vCPU-hours."]}}